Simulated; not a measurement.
{"formula": "Rb4SrMn3F12", "space_group": "Im-3m", "property": "band gap", "method": {"name": "HSE06, without phonons or spin–orbit coupling", "program": "dft"}, "notes": ["Excitations within a partly filled d shell can absorb light far below this gap.", "The remaining notes are on the crystal's structure and ground state.", "r²SCAN+U can choose the wrong magnetic order, or give one to a crystal that really has none."], "structure": {"cell": {"a": 8.725}, "sites": [["Rb", "8c", 0.25, 0.25, 0.25], ["Sr", "2a", 0, 0, 0], ["Mn", "6b", 0, 0.5, 0.5], ["F", "12d", 0.25, 0, 0.5], ["F", "12e", 0.2661, 0, 0]], "relaxed_in": "r²SCAN+U (U = 1.7 eV on Mn)", "starting_structure": "a calculated one from the Alexandria database"}, "values": {"band_gap_eV": 4.98, "gap_type": null, "least_direct_gap_eV": null, "sizes_of_the_largest_moments_within_atomic_spheres_μB": {"Mn": 4.19}}, "ground_state": {"method": "r²SCAN+U", "program": "dft", "energy_above_hull_meV_per_atom": 33, "band_gap_eV": 3.96, "magnetic_order": "antiferromagnetic"}, "notes_on_the_results": {"notes": ["Whether the gap is direct is left open, since the calculated cell, of 40 atoms, is nearly 8 copies of a smaller one, whose bands it folds together."], "on_the_method": {"known_error": "We have no test on such salts of divalent manganese, and in our tests on ten ionic halides without moments, to which it gave 4 to 6 eV, HSE06 was 1.1 to 2.6 eV narrower than the measured band gap."}}, "run_times": {"this_property": ["HSE06 single point with band energies (40 atoms, 3×3×3 k-mesh, bands at 3 k-points, spin-polarised): 2.0 min on 32 vCPUs (Intel Xeon)."]}}